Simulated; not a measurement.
{"formula": "Cu2ZrTe3", "space_group": "C2/m", "property": "point defect", "of": {"defect": "Zr on Cu's site", "site": ["Cu", "4i", 0.0487, 0, 0.1482]}, "method": {"name": "r²SCAN+rVV10 supercell at one k-point, searched from several starting structures in PBEsol, corrected for its size, and set against HSE06's band edges", "program": "VASP 6.6.1, with our DFT code for the band edges and the permittivity, and pydefect 0.10.1 for the correction", "known_error": "This sort of defect wasn't checked systematically, but donors' levels deeper than 0.1 eV were 0.4 eV from measured ones on average, and anion vacancies' 0.6 eV; formation energies were 0.5 eV off for Schottky and Frenkel pairs, nearly all in halides, and a like calculation of neutral oxygen vacancies was 0.8 eV off; those tests had no host whose gap r²SCAN closes."}, "notes": ["Where Zr has a partly filled d or f shell, its levels are less sure, since r²SCAN misplaces such a shell.", "Each charge's spin was chosen at a k-point that splits degenerate levels, and in PBEsol unless another came close there, so a higher one may be the true one. Only the nearest neighbours are listed, so longer bonds may be left out.", "The remaining notes are on the crystal's structure and ground state.", "r²SCAN+rVV10 puts Cu's and Ag's filled d levels too high, so such a compound's gap is typically 0.6 to 1.1 eV too narrow, and can close."], "caution": "Some of these results are doubtful; see the notes after them.", "structure": {"cell": {"a": 20.375, "b": 4.062, "c": 7.289, "beta": 98.83}, "sites": [["Cu", "4i", 0.0487, 0, 0.1482], ["Cu", "4i", 0.2857, 0, 0.576], ["Zr", "4i", 0.3539, 0, 0.9493], ["Te", "4i", 0.079, 0, 0.8171], ["Te", "4i", 0.2499, 0, 0.2204], ["Te", "4i", 0.4154, 0, 0.6372]], "relaxed_in": "r²SCAN+rVV10", "starting_structure": "a calculated one from the Materials Project"}, "values": {"host_band_gap_eV": 0.3, "stable_charges": [1, 0], "further_charges_may_be_stable": true, "transition_levels": [{"charges": "+1/0", "above_valence_band_eV": null, "below_conduction_band_eV": null}], "formation_energy_with_fermi_level_at_valence_band_top_eV": {"+3": 2.62, "+2": 2.24, "+1": 2.04, "0": null}, "formation_energy_with_fermi_level_in_mid_gap_eV": 2.19, "growth_for_these_energies": {"favours_the_defect": "most", "chemical_potentials_from_elements_at_0_K_eV": {"Zr": -2.37, "Cu": 0.0}, "in_equilibrium_with": ["elemental Cu", "solid ZrTe₂ from the Materials Project"]}, "opposite_growth": {"chemical_potentials_from_elements_at_0_K_eV": {"Zr": -3.25, "Cu": -0.11}, "in_equilibrium_with": ["solid Cu₅Te₄ from our own calculations", "solid ZrTe₅ from the Materials Project"], "adds_to_formation_energy_eV": 0.77}, "unpaired_electrons": {"+1": 2}}, "ground_state": {"method": "r²SCAN+rVV10", "program": "our DFT code", "energy_above_hull_meV_per_atom": 0, "magnetic_order": "none"}, "notes_on_the_results": {"notes": ["Charges from +3 to −1 were calculated, in a supercell of 48 atoms whose images lie 10.9 Å apart. There, at one mean-value k-point, away from Γ, VASP relaxed 20 defect structures with PBEsol, and then, with r²SCAN+rVV10, the best at each charge that the defect held. A relaxation stops, often at its first step in the second functional, once it is predicted to gain under 4 meV more in the first or 8 meV in the second, and that gain is counted. One that runs out of steps may have up to 50 meV left. The size correction (after Kumagai and Oba) uses a static permittivity of 11 to 21 by axis, from our DFT code's perturbation theory with r²SCAN. That functional gives this crystal next to no gap, so the permittivity is a rough one, from a coarse k-mesh that avoids the points of high symmetry, and with the response to a field in HSE06. Of two sites it is on the one that is lowest at a charge of +3, by 0.42 eV in PBEsol. Its other charges were started only there, and on another site its levels may differ.", "Aligned by the mean electrostatic potential, HSE06's valence-band top lies 0.29 eV below r²SCAN+rVV10's, and its conduction-band bottom 0.02 eV above r²SCAN+rVV10's, whose bands overlap by 0.01 eV with the supercell's settings. Since its bands meet or nearly do, r²SCAN+rVV10's edges needn't be the same states as HSE06's, so whatever rests on them is rough. Spin–orbit coupling is left out, and may narrow that gap by up to a few tenths of an eV. Unless it is said below, a deep level stays put while those edges move, so its depth changes by that edge's shift.", "The level (+1/0) isn't given: a further electron may well be held like the one before it, but this method can't show how deeply. It isn't known whether the defect can turn negative.", "At a charge of +1, with two unpaired electrons and 88% of the atoms' spin on three Zr, it has 4 Te at 2.75 to 2.87 Å, 1 Cu at 2.91 Å and 2 Zr at 3.22 Å, where Cu had 4 Te at 2.58 to 2.65 Å, 1 Cu at 2.70 Å and 2 Zr at 3.00 Å, and lies 0.4 Å off the site.", "These further numbers aren't settled. By r²SCAN+rVV10's own states, at +3, +2, +1, 0 and −1, (+1/0) lies 0.06 eV inside the conduction band.", "These numbers aren't settled, and are only for information. With the Fermi level at the valence-band top, the formation energy came out at 2.27 eV or less at a charge of 0. A bound isn't a run's energy, but that of the next charge with a weakly bound carrier added.", "With the Fermi level at the valence-band top, the formation energy is 3.04 eV at a charge of −1. By these runs that charge is never stable, and in a larger cell the defect may not keep it."]}, "run_times": {"this_property": ["Our DFT code, r²SCAN single point (12 atoms, 36 k-points): 10 s on 4 vCPUs (AMD EPYC).", "Our DFT code, r²SCAN single point (12 atoms, 360 k-points): 16 s on 16 vCPUs (AMD EPYC).", "Our DFT code, r²SCAN single point with band energies, 3 runs (12 atoms, 160 k-points): from 10 s (bands at 21 k-points) to 22 s (bands at 233 k-points) on 16 vCPUs (AMD EPYC), summing to 43 s.", "Our DFT code, r²SCAN single point with band energies (12 atoms, 80 k-points, bands at 4 k-points): 20 s on 4 vCPUs (AMD EPYC).", "Our DFT code, HSE06 single point with band energies, 4 runs (12 atoms, 64 k-points): from 6.2 min (bands at 3 k-points) to 8.2 min (bands at 11 k-points) on 16 vCPUs (AMD EPYC), summing to 30 min.", "Our DFT code, HSE06 single point (12 atoms, 64 k-points): 3.6 min on 16 vCPUs (AMD EPYC).", "Our DFT code, r²SCAN DFPT permittivity and Born charges with their ground state, stopped by an error (12 atoms, 36 k-points): 4.5 min on 16 vCPUs (AMD EPYC).", "Our DFT code, HSE06 DFPT permittivity and Born charges with their ground state (12 atoms, 36 k-points): 46 min on 32 vCPUs (AMD EPYC).", "Our DFT code, r²SCAN DFPT Γ-point phonons with their ground state (12 atoms, 36 k-points): 19 min on 16 vCPUs (AMD EPYC).", "pydefect, finite-size charge corrections, 22 runs: 2 to 6 s each on 4 vCPUs (AMD EPYC), summing to 55 s.", "Its runs, timed or not, include those on the perfect crystal, and any on an element, but not those behind its hull of competing phases."]}}